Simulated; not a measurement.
{"formula": "C12H13N5O2", "space_group": "P-1", "property": "refractive index and optical absorption", "method": {"name": "r²SCAN+rVV10 by independent particles, moved to HSE06's gap, without excitons, local fields, phonons or spin–orbit coupling", "program": "dft", "known_error": "In our tests on three crystals of molecules or rare-gas atoms the refractive index was 6 to 9% too high, partly because their relaxed cells are denser than the measured ones."}, "notes": ["Local fields, which are strong in a molecule or a molecular ion, would lower the index most along its bonds, and can halve the birefringence, though they hardly changed a carbonate's.", "The onsets rest on HSE06's gap, which is too narrow in such crystals, and leave out excitons, which lower a real edge and so take back much of that error, or reverse it. In our two tests, that gap lay 0.3 and 0.4 eV above the measured edge of absorption.", "Coordinates of k are in the reciprocal axes of the conventional cell."], "caution": "The crystal's structure or ground state is in some doubt; see the notes after the results.", "structure": {"cell": {"a": 6.826, "b": 7.412, "c": 12.147, "alpha": 104.84, "beta": 93.66, "gamma": 103.17}, "sites": [["C", "2i", 0.0502, 0.2035, 0.3271], ["C", "2i", 0.0746, 0.1507, 0.6429], ["C", "2i", 0.125, 0.8522, 0.6178], ["C", "2i", 0.1286, 0.3239, 0.9663], ["C", "2i", 0.1519, 0.052, 0.286], ["C", "2i", 0.2541, 0.0214, 0.9089], ["C", "2i", 0.2775, 0.2165, 0.9157], ["C", "2i", 0.3934, 0.7691, 0.5201], ["C", "2i", 0.392, 0.9231, 0.8617], ["C", "2i", 0.4143, 0.7872, 0.1745], ["C", "2i", 0.4408, 0.9823, 0.1811], ["C", "2i", 0.4455, 0.3083, 0.8733], ["H", "2i", -0.0276, 0.2378, 0.9383], ["H", "2i", 0.0573, 0.4277, 0.6477], ["H", "2i", 0.1435, 0.4565, 0.9406], ["H", "2i", 0.1529, 0.3647, 0.0603], ["H", "2i", 0.1245, 0.9445, 0.9402], ["H", "2i", 0.2627, 0.3508, 0.5884], ["H", "2i", 0.289, 0.7115, 0.2084], ["H", "2i", 0.3397, 0.2356, 0.2263], ["H", "2i", 0.3385, 0.7763, 0.4355], ["H", "2i", 0.3703, 0.7713, 0.8569], ["H", "2i", 0.4668, 0.6512, 0.5118], ["H", "2i", 0.4674, 0.4593, 0.8764], ["H", "2i", 0.4968, 0.9054, 0.5683], ["O", "2i", 0.2247, 0.719, 0.5817], ["O", "2i", 0.2553, 0.4365, 0.2701], ["N", "2i", 0.0906, 0.8798, 0.3037], ["N", "2i", 0.0994, 0.3842, 0.318], ["N", "2i", 0.1374, 0.3245, 0.6268], ["N", "2i", 0.1863, 0.0229, 0.6025], ["N", "2i", 0.3104, 0.0937, 0.2286]], "relaxed_in": "r²SCAN+rVV10", "starting_structure": "a measured one from the Crystallography Open Database"}, "values": {"refractive_index_at_long_wavelengths": 1.88, "electronic_permittivity": 3.55, "refractive_index_at_589_nm": 2.01, "refractive_index_at_589_nm_by_polarisation": {"at 38° from c": 1.51, "at 43° from b": 2.18, "at 48° from b": 2.24}, "birefringence_at_long_wavelengths": 0.587, "birefringence_at_589_nm": 0.725, "abbe_number": 7.2, "onset_of_direct_absorption_at_1_per_μm_eV": 2.99, "onset_above_band_gap_eV": 0.22, "onset_of_direct_absorption_at_10_per_μm_eV": 3.06, "direct_absorption_at_589_nm_per_μm": 0, "efficiency_of_an_ideal_solar_cell_0.5_μm_thick_by_direct_absorption_percent": 4.9}, "ground_state": {"method": "r²SCAN+rVV10", "program": "dft", "energy_above_hull_meV_per_atom": 247, "magnetic_order": "none"}, "notes_on_the_results": {"notes": ["Every transition is moved up by 0.90 eV, which makes the least direct gap 2.77 eV, as in HSE06. That is also its band gap, to within 0.02 eV.", "The transition across r²SCAN+rVV10's least direct gap, at the zone-boundary point k = (0, 0.5, −0.5), is forbidden or nearly so: its Kane energy 2|p|²/m is under 0.01 eV. The first transition at that point whose mean Kane energy is 1 eV or more lies 0.97 eV higher.", "Some polarisation reaches 1 per μm at 2.98 eV, and each has done so by 3.77 eV. But they don't all reach it at once until 4.12 eV.", "Up to 10 eV, the mean ε₂, smoothed by 0.1 eV, has 6 peaks, of which the lowest in energy and the most prominent are 3.4 at 3.2 eV, 4.3 at 3.8 eV, 4.2 at 5.0 eV and 2.4 at 6.0 eV.", "Sunlight (AM1.5G) offers 3.4 mA/cm² above the band gap of 2.76 eV, of which a film 500 nm thick on a mirror, with no reflection at its front, absorbs 2.2. With only the radiative loss of a perfect absorber with that gap, a film's efficiency would be 4.9%.", "The remaining notes are on the crystal's structure and ground state.", "In our tests on crystals of molecules, so narrow a gap in r²SCAN+rVV10 was typically 25 to 40% narrower than HSE06's, which may itself be too narrow."]}, "run_times": {"this_property": ["HSE06 single point with band energies (64 atoms, 18 k-points, bands at 8 k-points): 26 s on 32 vCPUs (AMD EPYC).", "r²SCAN+rVV10 single point with independent-particle optics (64 atoms, 32 k-points, 16-point k-mesh for the optics, 244 bands, k·p interpolation between the k-points): 41 s on 16 vCPUs (AMD EPYC).", "r²SCAN+rVV10 single point with independent-particle optics (64 atoms, 32 k-points, 1 k-point for the optics, 81 empty bands): 28 s on 16 vCPUs (AMD EPYC).", "Together these used 32 vCPU-minutes."]}}